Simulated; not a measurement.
{"property": "adsorption energy", "adsorbate": "Ru(chd)(CO)3", "adsorbate_name": "tricarbonyl(1,3-cyclohexadiene)ruthenium", "adsorbate_formula": "C9H8O3Ru", "surface": "TiN(111), with a full layer of O in the places of the next N", "series": ["Adsorption of compounds of Ru on TiN(111), with a full layer of O in the places of the next N, changing the ligands", "Adsorption of Ru(chd)(CO)3 on TiN(111), changing how the surface is ended"], "definition": "The energy of the slab with one adsorbate, less those of the relaxed clean slab and the free adsorbate, so that a negative one means binding. It has no zero-point, thermal or spin–orbit term.", "method": "Plane-wave PAW DFT, with a dipole correction and Gaussian smearing of 0.2 eV, extrapolated to none. r²SCAN+rVV10 relaxed the slabs at a cutoff of 570 eV with a shifted 2×2 mesh, and their energies are single points with a shifted 3×3 mesh. rev-vdW-DF2 and vdW-DF2 each relaxed the lowest structure and its references again, with no search of its own (so a looser form may be lower in it) and with the slab scaled to its own lattice, at 510 eV (570 for vdW-DF2). The free adsorbate is in a box, at Γ with 0.01 eV of smearing, relaxed from a conformer that the learned potential OrbMol chose. The DFT code's cutoffs are the middle of a smooth edge, and its single points have its search for lower electronic states. The slab's runs have no spin, and that with the adsorbate was tested for a magnetic state.", "slab": "The slab was cut from the bulk crystal, with 7 atomic layers, of which 4 are Ti. The lowest 3 are held at the bulk's places. A held layer of O covers its back. Its cell has 48 Ti, 36 N and 24 O, and one adsorbate on one side, which is 1.08 per nm².", "search": "The learned potential PET-MAD with D3 and another learned potential proposed poses from 240 starts and 48 further moves. DFT took a few steps in 14 trials, and went on to relax 5. The search was for the whole molecule, and didn't look for its reactions, whose products may lie much lower. A further search with PET-MAD, from 80 more starts, let the molecule's ligands slip on its metal, and DFT's trials include its best whole poses. Starts were put in contact, so a barrier may lie between the gas and a structure here.", "known_errors": "This sort of face wasn't checked against measurements. On others r²SCAN+rVV10 mostly bound small adsorbates too strongly, with mean errors of 23% for atoms, radicals and CO on bare metals, 31% for other molecules there and 41% on bare conducting compounds. Against the RPA on its own structures, on Cu, Ru, Mo and TiN, r²SCAN+rVV10 bound molecules more strongly by 0.42 eV on average (44%, in 38 cases), and atoms and radicals by 0.45 eV (12%, in 17). rev-vdW-DF2 did so by 21% and 13%. In 70 random cases, two searches that were at least as thorough as this one differed by over 0.05 eV in five (by up to 1.2 eV, or about 50%), and in a sixth only one of them found a minimum with the molecule whole. So a lower structure is missed in a few per cent or more. In 25 cases, 1.3 to 2 times the area moved the energy by 0.02 eV on average (1%), and 0.19 at most. On ten metallic faces two more held layers moved CO's and O's energies by 0.06 eV on average (2%), and by 0.13 at most.", "notes": ["The full, ordered layer is an idealised ending."], "adsorption_energy_eV": {"r²SCAN+rVV10": -0.63, "rev-vdW-DF2": -0.51, "vdW-DF2": -0.57}, "agreement": "The 3 functionals agree on the sign. They span 0.12 eV, or 19% of r²SCAN+rVV10's value.", "log10_of_the_desorption_rate_per_s": {"about": "Only an estimate, which takes the binding energy for the barrier. Its prefactor of 1e16 per second is assumed, and could be off by two or three powers of ten. Each 0.1 eV of error in the energy is about another, and r²SCAN+rVV10 mostly binds too strongly, so the true rate is probably higher, and may lie outside the range. A reaction may come first.", "150 °C": {"r²SCAN+rVV10": 8, "range_over_the_functionals": [8, 10]}, "300 °C": {"r²SCAN+rVV10": 10, "range_over_the_functionals": [10, 12]}}, "in_r²SCAN+rVV10": {"geometry": {"about": "A bond here is a distance within 0.4 Å of the sum of two covalent radii, or 0.3 Å with H.", "binding": "No atom of it is within bonding distance of the surface, and it has no ordinary hydrogen bond.", "pair_that_comes_nearest_to_a_bond_ang": {"adsorbate H to surface Ti": 3.18}, "height_of_its_lowest_O_over_the_outermost_O_ang": 2.61, "its_most_changed_bonds_free_and_adsorbed_ang": {"Ru–C": [[2.223, 2.236], [2.224, 2.232], [2.195, 2.202], [2.194, 2.2]]}, "largest_move_in_the_slab_but_for_H_ang": {"Ti": 0.03}, "shortest_distance_to_its_periodic_images_ang": 5.1}, "parts_of_the_energy_eV": {"straining_the_slab": 0.01, "straining_the_adsorbate": 0.01, "between_its_periodic_images_without_the_slab": -0.03, "joining_the_two_in_those_shapes": -0.62}, "rVV10's_term_within_the_whole_eV": -0.5, "bader_charges_e": {"net_on_the_adsorbate's_atoms": 0.06}, "dipole_of_the_free_adsorbate_debye": 3.11, "work_function_clean_and_covered_eV": [5.64, 5.43], "d_band_centre_of_the_clean_site_from_the_fermi_level_eV": {"Ti": 0.69}, "other_relaxed_structures": [{"binding": "Its Ru is bonded to 1 Ti of the surface; 1 of its C is bonded to 1 Ti of the surface. Within the slab 3 Ti–N bonds opened.", "closest_bonds": ["adsorbate Ru (which had bonds to 7 C) to surface Ti (which had 3 N and 3 O among its neighbours), 2.90 Å", "adsorbate C (which had bonds to 2 C, 1 H and 1 Ru) to surface Ti (which had 3 N and 3 O among its neighbours), 2.74 Å"], "energy_from_the_same_zero_eV": -0.27}], "structure": {"about": "In Å, from the slab's nearest atom, with z along the outward normal.", "cell_ang": [[10.347, 0.0, 0.0], [-5.174, 8.961, 0.0], [0.0, 0.0, 30.0]], "adsorbate": ["Ru -2.33 2.68 3.76", "C -1.55 0.26 5.54", "C -3.09 0.28 5.57", "C -3.65 0.97 4.34", "C -3.06 0.72 3.06", "C -1.65 0.71 3.04", "C -1.02 0.95 4.30", "H -1.18 -0.77 5.55", "H -1.14 0.75 6.43", "H -3.48 -0.74 5.61", "H -3.45 0.78 6.47", "H -4.72 1.15 4.36", "H -3.65 0.66 2.15", "H -1.10 0.65 2.11", "H 0.06 1.11 4.28", "C -2.32 3.43 5.51", "O -2.32 3.81 6.59", "C -3.70 3.77 3.01", "O -4.55 4.44 2.61", "C -0.92 3.75 3.03", "O -0.05 4.40 2.65"], "nearest_atoms_of_the_slab": ["O 0.00 0.00 0.00", "O -2.58 1.49 -0.01", "O -5.17 0.00 0.00", "O 0.00 2.98 0.00", "O -5.17 2.98 0.00", "O 0.00 5.98 -0.01", "O -5.17 5.98 -0.01", "Ti -1.72 0.01 -0.95", "O -2.59 -1.49 0.00", "O -2.58 4.48 0.00", "Ti -4.30 1.50 -0.95", "Ti -4.31 4.49 -0.92", "Ti 0.87 4.49 -0.92", "Ti 0.87 1.50 -0.94", "O 2.59 4.48 0.00", "Ti -4.30 -1.48 -0.92", "Ti -1.72 2.99 -0.92"]}}, "as_the_other_functionals_relaxed_it": {"rev-vdW-DF2": {"lattice_longer_by_percent": 0.1, "distance_from_its_H_to_Ti_ang": 3.23}, "vdW-DF2": {"lattice_longer_by_percent": 2.5, "distance_from_its_O_to_Ti_ang": 3.73, "note": "Relaxed again without the adsorbate, its slab ended 0.02 eV below its first form in this functional, and its energies count from that lower one."}}, "orbital_levels_from_the_vacuum_eV": {"about": "An empty level within 1.2 eV of the vacuum is left out.", "r²SCAN+rVV10": {"free_adsorbate": {"highest_filled": -5.76, "lowest_empty": -1.55}}}, "runs_below": "They are those on the slab with its adsorbate, and any that ran out of memory. The references' had like inputs, and are left out with their warnings. The first steps were stopped after six on purpose, which the DFT code can call a failure.", "run_times": ["relaxations with a learned potential, and not DFT (129 atoms): 37 s on one shared H100.", "search for poses with the learned potential PET-MAD-S 1.6.0 and D3, 2 runs (129 atoms): 1,128 to 1,476 s each on 16 vCPUs (AMD EPYC).", "r²SCAN+rVV10 first steps from several poses in the DFT code, 4 runs (129 atoms): 856 to 5,577 s each on 8 vCPUs (Intel Xeon).", "r²SCAN+rVV10 relaxation, 7 runs (129 atoms): 155 to 2,322 s each on 8 vCPUs (AMD EPYC, Intel Xeon).", "r²SCAN+rVV10 single point (129 atoms): 1,135 s on 16 vCPUs (AMD EPYC).", "r²SCAN+rVV10 single point, 2 runs (129 atoms): 525 to 1,247 s each on 8 vCPUs (AMD EPYC, Intel Xeon).", "run in the DFT code that needed more memory: 558 s on 8 vCPUs (AMD EPYC).", "rev-vdW-DF2 relaxation (129 atoms): 461 s on 8 vCPUs (Intel Xeon).", "rev-vdW-DF2 single point (129 atoms): 135 s on 8 vCPUs (AMD EPYC).", "vdW-DF2 relaxation (129 atoms): 518 s on 8 vCPUs (AMD EPYC).", "vdW-DF2 single point (129 atoms): 97 s on 16 vCPUs (AMD EPYC)."]}